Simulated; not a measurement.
{"material": "amorphous Ge₂₆Te₆₆S₈", "family": "selector and phase-change alloys", "design": {"base": "Te", "second": "Ge", "second_percent": 26, "third": "S", "third_percent": 8, "fourth": null, "fourth_percent": 0}, "nominal_atomic_percent": {"Ge": 26.0, "S": 8.0, "Te": 66.0}, "method": "One cell of this glass, which learned potentials quenched from the melt and DFT then relaxed. One cell's values scatter about the glass's. The melts were cooled under a load, which was chosen to bring six trial glasses near their measured densities. So fast a quench leaves more disorder than a real glass has, and the composition may really crystallise or unmix. VASP then calculated the cells in r²SCAN+rVV10 at one k-point, without spin. A cell counts as relaxed if no force is over 0.15 eV/Å. A learned potential proposes how the ions follow a strain or a field, and directions in which it slides are pinned. That can leave one cell's modulus a fifth too high. The moduli are Voigt's averages, an upper bound. Neighbours are counted within 0.4 Å of the sum of their covalent radii but not across four-membered rings, and their means are over the atoms. The mean bond length averages each kind of bond's median. The formation energy is from the elements' crystals and molecules, whose runs had their own cutoff and k-meshes, with no correction. The electrons' responses are plain r²SCAN's. The spectrum is of independent electrons on a finer mesh, with the empty bands raised by HSE06's shift. Tauc's line is fitted where α is 100,000 to 400,000 per cm. The index is at 1550 nm, from that spectrum alone. The index leaves out the defects' absorption, below the Tauc gap or under 0.25 eV in r²SCAN. A nearly gapless cell's index can be a fifth from the others'.", "check_against_measurements": {"summary": "Against measurements on chalcogenide films and glasses, this method's mean error, and its root-mean-square error in a change, were: density 3% low and 4% (32 cases, and 1 with no value); Young's modulus 14% low and 20% (32 cases); index 7% high and 11% (18 cases); dielectric constant κ 4% high and 24% (8 cases, and 2 with no value); Tauc gap 22% low and 29% (27 cases). Over amorphous materials of all sorts, they were 1% high and 2% for 50 bond lengths, and 1% high and 13% for 53 coordination numbers. Between like materials the Tauc gap did no better than predicting no change. There were too few cases to judge dielectric constant κ. No formation energy or thermal conductivity was compared.", "properties": {"density": {"bar": "met", "least_change_taken_as_resolved": "10%"}, "Young's modulus": {"bar": "missed, with an error in a change of 20%, against a bar of 13% and 44% for predicting no change", "least_change_taken_as_resolved": "22%"}, "refractive index": {"bar": "missed, with an error in a change of 11%, against a bar of 3.5% and 22% for predicting no change", "least_change_taken_as_resolved": "13%"}, "mean bond length": {"bar": "missed, with an error in a change of 2.7% among films, against a bar of 2% and 22% for predicting no change", "least_change_taken_as_resolved": "4%"}, "mean coordination number": {"bar": "missed, with an error in a change of 13% (15% among films), against a bar of 10% and 69% for predicting no change", "least_change_taken_as_resolved": "17%"}}, "failed": {"Tauc gap, between like materials": "an error in a change of 29%, against a bar of 9% and 24% for predicting no change"}}, "atoms_in_the_cell": {"Ge": 26, "S": 8, "Te": 66}, "density_g_per_cm3": 5.096, "youngs_modulus_gpa": 18.476, "mean_coordination": 2.52, "mean_bond_length_angstrom": 2.622, "formation_energy_ev_per_atom": 0.031, "bulk_modulus_gpa": 15.933, "shear_modulus_gpa": 7.069, "failures": [], "structure_from_the_learned_potential": {"cubic_cell_side_angstrom": 14.995, "positions_angstrom": {"Ge": [[4.034, 11.606, 2.859], [4.216, 13.27, 12.266], [6.799, 10.428, 4.192], [0.416, 9.144, 11.065], [0.858, 12.572, 10.205], [7.467, 7.164, 2.101], [4.681, 3.36, 14.793], [8.699, 8.297, 13.011], [14.32, 9.766, 0.244], [1.247, 2.631, 13.975], [12.115, 3.527, 7.863], [5.493, 4.581, 6.685], [8.006, 11.83, 12.168], [8.035, 4.582, 13.85], [5.031, 8.99, 10.289], [2.037, 0.928, 10.379], [11.659, 12.535, 11.482], [13.5, 12.017, 9.91], [6.163, 5.592, 12.552], [14.982, 8.666, 4.041], [13.32, 5.53, 5.555], [12.521, 8.765, 3.809], [2.731, 3.056, 5.627], [3.891, 12.313, 8.514], [11.688, 0.345, 9.293], [10.068, 8.89, 9.558]], "S": [[3.942, 4.838, 5.088], [6.322, 12.09, 2.809], [4.365, 4.317, 12.792], [0.798, 14.408, 11.481], [1.637, 12.942, 8.132], [12.87, 2.246, 9.553], [11.474, 14.778, 11.464], [1.914, 10.875, 11.191]], "Te": [[14.26, 12.212, 14.203], [13.191, 2.897, 5.555], [11.733, 10.43, 5.691], [11.475, 8.823, 12.751], [7.728, 0.137, 3.319], [7.402, 8.068, 9.334], [2.03, 7.901, 7.693], [9.224, 6.576, 0.182], [9.628, 11.619, 10.038], [9.6, 3.217, 12.27], [7.211, 2.286, 11.221], [1.265, 9.078, 1.826], [5.832, 11.62, 10.687], [1.877, 7.127, 10.317], [0.648, 6.21, 4.615], [5.222, 13.163, 6.317], [7.374, 5.019, 3.606], [4.023, 10.86, 0.216], [12.864, 6.003, 8.12], [5.15, 8.126, 1.272], [14.015, 12.12, 4.208], [12.77, 5.327, 0.118], [6.006, 13.935, 14.158], [13.528, 9.563, 9.252], [11.281, 3.327, 1.377], [6.636, 2.28, 6.117], [0.782, 10.574, 5.653], [1.364, 2.001, 3.726], [0.784, 13.437, 2.069], [3.546, 4.674, 1.691], [9.26, 14.136, 1.221], [9.54, 3.452, 7.927], [12.969, 4.535, 12.513], [12.737, 13.393, 7.882], [11.763, 14.802, 4.512], [4.5, 0.154, 10.321], [4.15, 1.15, 6.716], [11.315, 6.475, 11.301], [7.125, 2.875, 0.564], [1.294, 3.203, 11.391], [10.697, 12.685, 3.021], [1.103, 1.005, 7.917], [6.971, 4.966, 10.124], [9.677, 8.911, 6.854], [2.654, 14.422, 3.835], [7.267, 11.215, 6.641], [7.235, 6.421, 6.08], [3.319, 1.176, 14.561], [4.203, 9.643, 7.551], [13.179, 1.253, 1.519], [11.932, 9.331, 1.306], [8.822, 9.118, 3.171], [11.407, 11.934, 14.009], [4.539, 9.026, 3.985], [11.46, 6.414, 3.983], [0.066, 8.046, 13.397], [4.231, 4.434, 9.005], [1.369, 3.836, 7.744], [9.79, 1.788, 4.006], [14.018, 1.281, 13.916], [2.291, 12.931, 14.576], [5.585, 7.995, 13.135], [8.234, 10.561, 14.409], [9.481, 0.711, 7.995], [8.201, 14.418, 12.592], [1.155, 4.883, 0.364]]}}, "structure_relaxed_by_dft": {"cubic_cell_side_angstrom": 15.1, "positions_angstrom": {"Ge": [[3.712, 11.159, 2.678], [4.54, 13.458, 12.522], [6.552, 10.423, 4.128], [0.403, 9.173, 11.09], [0.796, 12.631, 10.233], [7.509, 7.266, 1.816], [4.689, 3.346, 14.968], [8.959, 8.577, 12.95], [14.513, 9.722, 0.116], [1.211, 2.526, 14.269], [12.004, 3.571, 7.895], [5.706, 4.843, 6.595], [8.097, 12.007, 12.334], [8.107, 4.654, 13.948], [5.484, 8.289, 9.755], [1.861, 0.904, 10.564], [11.754, 12.633, 11.53], [13.547, 12.107, 9.901], [6.205, 5.597, 12.7], [0.079, 8.71, 4.003], [13.209, 5.681, 5.618], [12.723, 8.961, 3.717], [2.629, 3.274, 6.061], [3.957, 12.458, 8.86], [11.69, 0.357, 9.33], [10.45, 9.069, 9.485]], "S": [[3.872, 4.993, 5.299], [5.874, 12.179, 2.998], [4.348, 4.434, 13.025], [0.73, 14.393, 11.642], [1.691, 13.131, 8.261], [12.861, 2.277, 9.532], [11.55, 14.888, 11.511], [1.892, 10.878, 11.128]], "Te": [[14.505, 12.16, 14.189], [12.911, 3.083, 5.49], [11.974, 10.732, 5.519], [11.695, 9.011, 12.71], [7.543, 0.293, 3.426], [8.018, 7.826, 8.951], [2.209, 7.843, 7.722], [9.372, 6.715, 15.058], [9.633, 11.754, 10.163], [9.515, 3.308, 12.162], [7.129, 2.105, 11.364], [1.313, 8.998, 1.739], [5.813, 11.566, 11.146], [1.728, 7.079, 10.319], [0.541, 6.281, 4.864], [5.344, 13.341, 6.715], [7.416, 5.052, 3.289], [4.189, 10.601, 15.079], [12.64, 6.071, 8.183], [5.155, 7.86, 0.735], [14.635, 12.409, 4.047], [12.949, 5.214, 0.168], [6.164, 14.095, 14.459], [13.699, 9.638, 9.208], [11.407, 3.299, 1.485], [6.531, 2.365, 6.434], [0.995, 10.61, 5.558], [1.25, 2.06, 4.214], [1.312, 13.684, 2.296], [3.631, 4.436, 1.935], [9.059, 14.284, 1.385], [9.426, 3.425, 7.953], [12.933, 4.573, 12.602], [12.673, 13.499, 7.889], [11.62, 14.943, 4.526], [4.384, 0.052, 10.466], [4.016, 1.371, 7.194], [11.221, 6.501, 11.496], [7.203, 2.916, 0.522], [1.265, 3.165, 11.668], [10.447, 12.772, 3.226], [0.928, 1.067, 8.082], [7.128, 4.81, 10.279], [9.91, 9.27, 6.816], [2.906, 14.91, 4.222], [7.229, 11.269, 6.588], [7.581, 6.422, 5.747], [3.352, 1.097, 14.737], [4.367, 9.658, 7.684], [13.189, 1.1, 1.602], [12.121, 9.36, 1.189], [8.686, 9.288, 3.024], [11.671, 11.988, 14.078], [4.599, 8.694, 3.783], [11.504, 6.692, 3.969], [0.181, 7.991, 13.407], [4.72, 5.629, 8.979], [0.994, 3.864, 8.009], [9.667, 1.866, 4.137], [14.079, 1.2, 14.124], [2.634, 12.862, 14.262], [5.739, 8.105, 13.035], [8.478, 10.736, 14.573], [9.427, 0.674, 8.118], [8.334, 14.603, 12.86], [1.145, 4.686, 0.699]]}}, "run_times": ["melt and quench on a learned NEP in LAMMPS, and an anneal on PET-MAD-S 1.6, 6 runs (100 atoms): 719 to 1,628 s each on 4 vCPUs (AMD EPYC, Intel Xeon).", "r²SCAN+rVV10 relaxation in VASP, 6 runs (100 atoms): 789 to 2,393 s each on 16 vCPUs (AMD EPYC, Intel Xeon).", "r²SCAN response to a field in VASP, 4 runs (100 atoms): 6,275 to 11,010 s each on 16 vCPUs (AMD EPYC).", "r²SCAN+rVV10 force constants in VASP, 3 runs (100 atoms): 537 to 764 s each on 16 vCPUs (AMD EPYC, Intel Xeon).", "r²SCAN+rVV10 elastic constants in VASP, 6 runs (100 atoms): 1,624 to 2,258 s each on 16 vCPUs (AMD EPYC).", "HSE06 levels in VASP, 4 runs (100 atoms): 247 to 415 s each on 16 vCPUs (AMD EPYC, Intel Xeon).", "r²SCAN optical spectrum in VASP, 4 runs (100 atoms): 589 to 1,550 s each on 16 vCPUs (AMD EPYC, Intel Xeon)."]}